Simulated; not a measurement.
{"formula": "Cs3KRu2O8", "space_group": "P-3m1", "property": "altermagnetism and spin splitting", "method": {"name": "r²SCAN", "program": "dft", "known_error": "Its classing of a given order agreed with a second analysis for all 137 antiferromagnets in our tests, so it is as sure as the calculated order and structure."}, "notes": ["These values belong to the calculated collinear order, which may well not be the real one, and another order would have others.", "The remaining notes are on the crystal's structure and ground state.", "r²SCAN can choose the wrong magnetic order, or give one to a crystal that really has none."], "caution": "The crystal's structure or ground state is in some doubt; see the notes after the results.", "values": {"is_altermagnet": false, "largest_spin_moment_within_a_sphere_μB": 0.78}, "structure": {"cell": {"a": 6.419, "c": 8.386}, "sites": [["Cs", "1a", 0, 0, 0], ["Cs", "2d", "1/3", "2/3", 0.3405], ["K", "1b", 0, 0, 0.5], ["Ru", "2d", "1/3", "2/3", 0.7859], ["O", "2d", "1/3", "2/3", 0.9941], ["O", "6i", 0.1854, 0.8146, 0.7041]], "relaxed_in": "r²SCAN", "starting_structure": "a calculated one from the Alexandria database"}, "ground_state": {"method": "r²SCAN", "program": "dft", "energy_above_hull_meV_per_atom": 1, "magnetic_order": "antiferromagnetic"}, "notes_on_the_results": {"notes": ["In the calculated order, spins are opposed in 2/3 of the Ru–Ru pairs at 5.16 Å and in 1/3 at 6.06 Å. The real crystal's pattern can be another.", "It isn't an altermagnet, since a translation takes one spin's atoms to the other's, which makes the two spins' bands the same at every k-point. None of the orders that were searched is one.", "The remaining notes are on the crystal's structure and ground state.", "Without a U, the gap in r²SCAN of a compound with moments on an open d shell can be several times too narrow.", "The ground state leaves out spin–orbit coupling, which is strong on Ru, and can change or remove the moments, and with them the order and any gap."]}}